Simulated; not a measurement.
{"series": "Ions by the loss of X from Zr(NH2)X2, in the gas", "what_changes": "the ligand X", "about": "These values are gathered from the members' own records, and the series may have further members that aren't given here. A pair of members is compared in the methods that have both. The methods disagree on it if two put it in opposite orders, each by more than any stated margin, and it's otherwise too close to tell if one is within that margin. Signs are counted likewise. A percentage is null where the mean size is within the margin. Agreement between methods doesn't show that they're right.", "quantities": [{"quantity": "the threshold at 0 K of dissociative attachment, with the electron on what is lost, in eV", "methods_and_checks": ["A threshold is the least energy that an electron has to bring for the parts at rest, with no barrier or resonance calculated, and a negative one means that the step gives out energy. Single points in PySCF, in a triple-zeta basis with diffuse functions (quadruple zeta for CCSD(T)), on ωB97X-D3(BJ) structures, with a shared spin–orbit shift and, unless the value is vertical, zero-point energy. A member may never have been made. Each ion has the lowest form that any start reached. Other isomers weren't searched for, and may lie lower. Thresholds of attachment aren't checked against measurements."], "members": [{"member": "e⁻ + ZrF2(NH2) → ZrF(NH2) + F⁻ (X = F)", "note": "The singlet of ZrF(NH2) lies too close to its triplet to be sure of its spin.", "ωB97M-V": 3.71, "PBE0-D3(BJ)": 3.65, "r²SCAN-D4": 3.72, "B2GP-PLYP-D3(BJ)": 3.68, "CCSD(T)": 3.73}, {"member": "e⁻ + ZrCl2(NH2) → ZrCl(NH2) + Cl⁻ (X = Cl)", "note": "The singlet of ZrCl(NH2) lies too close to its triplet to be sure of its spin.", "ωB97M-V": 1.87, "PBE0-D3(BJ)": 1.85, "r²SCAN-D4": 1.87, "B2GP-PLYP-D3(BJ)": 1.96, "CCSD(T)": 1.94}, {"member": "e⁻ + Zr(NH2)(NMe2)2 → Zr(NH2)(NMe2) + NMe2⁻ (X = NMe2, dimethylamido)", "note": "The methods disagree on the spin of Zr(NH2)(NMe2): the triplet is lower in PBE0-D3(BJ) and r²SCAN-D4, by up to 0.04 eV. The relaxed Zr(NH2)(NMe2) is taken as the singlet in every method. In ωB97M-V, Zr(NH2)(NMe2) is a mixture of spins (⟨S²⟩ is 0.56, against 0.00 for a pure singlet), and no energy is corrected for that.", "ωB97M-V": 3.47, "PBE0-D3(BJ)": 3.51, "r²SCAN-D4": 3.43, "B2GP-PLYP-D3(BJ)": 3.65}], "agreement": {"margin": 0.05, "all methods": {"on_each_member's_sign": {"agree": 3, "disagree": 0}, "on_each_pair's_order": {"agree": 2, "disagree": 0, "too_close_to_tell": 1}}, "PBE0-D3(BJ) against ωB97M-V": {"on_each_member's_sign": {"agree": 3, "disagree": 0}, "on_each_pair's_order": {"agree": 3, "disagree": 0}, "mean_difference": -0.0133, "mean_absolute_difference_as_percent_of_the_mean_size": 1.3, "mean_absolute_difference_in_changes_between_members_as_percent_of_their_mean_size": 5.4}, "r²SCAN-D4 against ωB97M-V": {"on_each_member's_sign": {"agree": 3, "disagree": 0}, "on_each_pair's_order": {"agree": 3, "disagree": 0}, "mean_difference": -0.01, "mean_absolute_difference_as_percent_of_the_mean_size": 0.6, "mean_absolute_difference_in_changes_between_members_as_percent_of_their_mean_size": 2.7}, "B2GP-PLYP-D3(BJ) against ωB97M-V": {"on_each_member's_sign": {"agree": 3, "disagree": 0}, "on_each_pair's_order": {"agree": 2, "disagree": 0, "too_close_to_tell": 1}, "mean_difference": 0.08, "mean_absolute_difference_as_percent_of_the_mean_size": 3.3, "mean_absolute_difference_in_changes_between_members_as_percent_of_their_mean_size": 11.4}, "CCSD(T) against ωB97M-V": {"on_each_member's_sign": {"agree": 2, "disagree": 0}, "on_each_pair's_order": {"agree": 1, "disagree": 0}, "mean_difference": 0.045, "mean_absolute_difference_as_percent_of_the_mean_size": 1.6, "mean_absolute_difference_in_changes_between_members_as_percent_of_their_mean_size": 2.7}}}, {"quantity": "the threshold at 0 K of dissociative ionisation, in eV", "methods_and_checks": ["A threshold is the least energy that an electron has to bring for the parts at rest, with no barrier or resonance calculated, and a negative one means that the step gives out energy. Single points in PySCF, in a triple-zeta basis with diffuse functions (quadruple zeta for CCSD(T)), on ωB97X-D3(BJ) structures, with a shared spin–orbit shift and, unless the value is vertical, zero-point energy. A member may never have been made. Each ion has the lowest form that any start reached. Other isomers weren't searched for, and may lie lower. The check that follows covers only the members that are marked as within it. On 16 measured thresholds of dissociative ionisation (of halomethanes, three hydrides and three carbonyls), ωB97M-V is off by a mean of 0.25 eV (2.1%), which passes the limit of 3% that was set beforehand, as do its trends."], "members": [{"member": "e⁻ + ZrF2(NH2) → ZrF(NH2)⁺ + F + 2 e⁻ (X = F)", "ωB97M-V": 13.46, "PBE0-D3(BJ)": 13.36, "r²SCAN-D4": 13.47, "B2GP-PLYP-D3(BJ)": 13.51, "CCSD(T)": 13.58}, {"member": "e⁻ + ZrCl2(NH2) → ZrCl(NH2)⁺ + Cl + 2 e⁻ (X = Cl)", "ωB97M-V": 11.96, "PBE0-D3(BJ)": 11.91, "r²SCAN-D4": 11.97, "B2GP-PLYP-D3(BJ)": 12.0, "CCSD(T)": 12.03}, {"member": "e⁻ + Zr(NH2)(NMe2)2 → Zr(NH2)(NMe2)⁺ + NMe2 + 2 e⁻ (X = NMe2, dimethylamido)", "ωB97M-V": 9.6, "PBE0-D3(BJ)": 9.52, "r²SCAN-D4": 9.43, "B2GP-PLYP-D3(BJ)": 9.68}], "agreement": {"margin": 0.05, "all methods": {"on_each_member's_sign": {"agree": 3, "disagree": 0}, "on_each_pair's_order": {"agree": 3, "disagree": 0}}, "PBE0-D3(BJ) against ωB97M-V": {"on_each_member's_sign": {"agree": 3, "disagree": 0}, "on_each_pair's_order": {"agree": 3, "disagree": 0}, "mean_difference": -0.0767, "mean_absolute_difference_as_percent_of_the_mean_size": 0.7, "mean_absolute_difference_in_changes_between_members_as_percent_of_their_mean_size": 1.3}, "r²SCAN-D4 against ωB97M-V": {"on_each_member's_sign": {"agree": 3, "disagree": 0}, "on_each_pair's_order": {"agree": 3, "disagree": 0}, "mean_difference": -0.05, "mean_absolute_difference_as_percent_of_the_mean_size": 0.5, "mean_absolute_difference_in_changes_between_members_as_percent_of_their_mean_size": 4.7}, "B2GP-PLYP-D3(BJ) against ωB97M-V": {"on_each_member's_sign": {"agree": 3, "disagree": 0}, "on_each_pair's_order": {"agree": 3, "disagree": 0}, "mean_difference": 0.0567, "mean_absolute_difference_as_percent_of_the_mean_size": 0.5, "mean_absolute_difference_in_changes_between_members_as_percent_of_their_mean_size": 1.0}, "CCSD(T) against ωB97M-V": {"on_each_member's_sign": {"agree": 2, "disagree": 0}, "on_each_pair's_order": {"agree": 1, "disagree": 0}, "mean_difference": 0.095, "mean_absolute_difference_as_percent_of_the_mean_size": 0.7, "mean_absolute_difference_in_changes_between_members_as_percent_of_their_mean_size": 3.3}}}, {"quantity": "the threshold at 0 K of dissociative attachment, with the electron on what remains, in eV", "methods_and_checks": ["A threshold is the least energy that an electron has to bring for the parts at rest, with no barrier or resonance calculated, and a negative one means that the step gives out energy. Single points in PySCF, in a triple-zeta basis with diffuse functions (quadruple zeta for CCSD(T)), on ωB97X-D3(BJ) structures, with a shared spin–orbit shift and, unless the value is vertical, zero-point energy. A member may never have been made. Each ion has the lowest form that any start reached. Other isomers weren't searched for, and may lie lower. Thresholds of attachment aren't checked against measurements."], "members": [{"member": "e⁻ + ZrF2(NH2) → ZrF(NH2)⁻ + F (X = F)", "ωB97M-V": 6.22, "PBE0-D3(BJ)": 6.22, "r²SCAN-D4": 6.44, "B2GP-PLYP-D3(BJ)": 6.26, "CCSD(T)": 6.14}, {"member": "e⁻ + ZrCl2(NH2) → ZrCl(NH2)⁻ + Cl (X = Cl)", "ωB97M-V": 4.43, "PBE0-D3(BJ)": 4.56, "r²SCAN-D4": 4.73, "B2GP-PLYP-D3(BJ)": 4.5, "CCSD(T)": 4.33}, {"member": "e⁻ + Zr(NH2)(NMe2)2 → Zr(NH2)(NMe2)⁻ + NMe2 (X = NMe2, dimethylamido)", "note": "In the reference determinant of B2GP-PLYP-D3(BJ), Zr(NH2)(NMe2)⁻ is a mixture of spins (⟨S²⟩ is 0.98, against 0.75 for a pure doublet), which makes B2GP-PLYP-D3(BJ) less sure.", "ωB97M-V": 3.48, "PBE0-D3(BJ)": 3.49, "r²SCAN-D4": 3.45, "B2GP-PLYP-D3(BJ)": 3.67}], "agreement": {"margin": 0.05, "all methods": {"on_each_member's_sign": {"agree": 3, "disagree": 0}, "on_each_pair's_order": {"agree": 3, "disagree": 0}}, "PBE0-D3(BJ) against ωB97M-V": {"on_each_member's_sign": {"agree": 3, "disagree": 0}, "on_each_pair's_order": {"agree": 3, "disagree": 0}, "mean_difference": 0.0467, "mean_absolute_difference_as_percent_of_the_mean_size": 1.0, "mean_absolute_difference_in_changes_between_members_as_percent_of_their_mean_size": 4.7}, "r²SCAN-D4 against ωB97M-V": {"on_each_member's_sign": {"agree": 3, "disagree": 0}, "on_each_pair's_order": {"agree": 3, "disagree": 0}, "mean_difference": 0.163, "mean_absolute_difference_as_percent_of_the_mean_size": 3.9, "mean_absolute_difference_in_changes_between_members_as_percent_of_their_mean_size": 12.0}, "B2GP-PLYP-D3(BJ) against ωB97M-V": {"on_each_member's_sign": {"agree": 3, "disagree": 0}, "on_each_pair's_order": {"agree": 3, "disagree": 0}, "mean_difference": 0.1, "mean_absolute_difference_as_percent_of_the_mean_size": 2.1, "mean_absolute_difference_in_changes_between_members_as_percent_of_their_mean_size": 5.5}, "CCSD(T) against ωB97M-V": {"on_each_member's_sign": {"agree": 2, "disagree": 0}, "on_each_pair's_order": {"agree": 1, "disagree": 0}, "mean_difference": -0.09, "mean_absolute_difference_as_percent_of_the_mean_size": 1.7, "mean_absolute_difference_in_changes_between_members_as_percent_of_their_mean_size": 1.1}}}]}